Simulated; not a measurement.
{"formula": "Ca(BH4)2", "space_group": "P4_2/m", "property": "band gap", "method": {"name": "HSE06, without phonons or spin–orbit coupling, but for the values that name the coupling", "program": "dft"}, "caution": "The crystal's structure or ground state is in some doubt; see the notes after the results.", "values": {"band_gap_eV": 6.58, "gap_type": "indirect", "valence_top_at": "M", "conduction_bottom_at": "Γ", "least_direct_gap_eV": 6.75, "least_direct_gap_at": "M", "band_gap_with_spin_orbit_eV": 6.58}, "structure": {"cell": {"a": 6.685, "c": 4.373}, "sites": [["Ca", "2c", 0, 0.5, 0], ["B", "4j", 0.2792, 0.1845, 0], ["H", "4j", 0.0982, 0.1734, 0], ["H", "4j", 0.3336, 0.0111, 0], ["H", "8k", 0.2733, 0.6599, 0.2742]], "relaxed_in": "r²SCAN", "starting_structure": "a calculated one from the Materials Project"}, "ground_state": {"method": "r²SCAN", "program": "dft", "energy_above_hull_meV_per_atom": 9, "band_gap_eV": 5.69, "magnetic_order": "none"}, "notes_on_the_results": {"notes": ["Spin–orbit coupling doesn't change the gap in r²SCAN on this structure, and so is taken not to change HSE06's.", "The remaining notes are on the crystal's structure and ground state.", "The crystal's relaxation began in space group P4_2 with 22 atoms in the primitive cell, and ended within 0.03 Å of the higher symmetry of space group P4_2/m.", "The crystal lies 9 meV per atom above another structure of this formula, one from the Materials Project in space group Fddd."], "on_the_method": {"known_error": "In our tests on 19 crystals other than halides to which it gave over 6 eV, HSE06 missed the measured gap, mostly an edge of absorption, by 0.65 eV on average, and was usually too narrow."}}, "run_times": {"this_property": ["HSE06 single point with band energies (22 atoms, 45 k-points, bands at 6 k-points): 10 s on 16 vCPUs (AMD EPYC).", "r²SCAN+SOC single point with band energies (22 atoms, 48 k-points, with a search for the band edges over many further k-points): 6 s on 16 vCPUs (Intel Xeon).", "Together these used 4.3 vCPU-minutes.", "Of these, the runs added for a study of the band edges with spin–orbit coupling (methods run: r²SCAN+SOC) used 96 vCPU-seconds.", "A calculation may also rest on runs that weren't added for it."]}}